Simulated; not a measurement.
{"formula": "Hf3CrAl3Ge2", "space_group": "P-62m", "property": "altermagnetism and spin splitting", "method": {"name": "r²SCAN", "program": "dft", "known_error": "Its classing of a given order agreed with a second analysis for all 137 antiferromagnets in our tests, so it is as sure as the calculated order and structure."}, "notes": ["The values leave out spin–orbit coupling.", "The remaining notes are on the crystal's structure and ground state.", "r²SCAN puts the magnetic metals Cr, Fe and Co too low in energy beside many of their compounds, so one that has been made can seem unstable, most of all where that element is among its competing phases.", "r²SCAN can give a metal moments that are too large, or that the real one lacks, and can choose the wrong order."], "values": {"is_altermagnet": false, "largest_spin_moment_within_a_sphere_μB": 2.07}, "structure": {"cell": {"a": 6.605, "c": 4.033}, "sites": [["Hf", "3f", 0.42, 0, 0], ["Cr", "1a", 0, 0, 0], ["Al", "3g", 0.7648, 0, 0.5], ["Ge", "2d", "1/3", "2/3", 0.5]], "relaxed_in": "r²SCAN", "starting_structure": "a calculated one from the Alexandria database"}, "ground_state": {"method": "r²SCAN", "program": "dft", "energy_above_hull_meV_per_atom": 103, "magnetic_order": "antiferromagnetic"}, "notes_on_the_results": {"notes": ["In the calculated order, spins are opposed in all of the Cr–Cr pairs at 4.03 Å. The real crystal's pattern can be another.", "It isn't an altermagnet, since a translation takes one spin's atoms to the other's, which makes the two spins' bands the same at every k-point. None of the orders that were searched is one."]}}